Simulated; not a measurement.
{"formula": "AgTiMoO6", "space_group": "P1", "property": "relaxed structure and formation energy", "method": {"name": "r²SCAN", "program": "our DFT code", "known_error": "On oxides and halides in our tests, it missed measured formation enthalpies by 0.07 eV per atom and volumes by 1% on average. Its competing phases and elements may have used any of our builds. Put on one zero, their energies agreed within 0.13 meV per atom in nine of ten, but about one magnetic run in fifty ended in another state."}, "notes": ["A learned potential took the relaxation's first steps, and DFT finished it. No distortion of lower symmetry was looked for, except any that an order of spins or orbitals brings, so the crystal may be unstable against one.", "The hull is built from a list of measured and predicted phases of these elements, in the same method. Most of those were relaxed by a learned potential and then loosely by DFT, which in a few left the potential's cell as it was.", "In our tests the cohesive energies of 22 transition metals missed by 0.4 eV per atom on average, and a compound carries its elements' errors in proportion.", "A label such as O1 counts that element's sites, in the structure's order.", "The formation energy is relative to fcc Ag, ω-Ti (lower in r²SCAN than its usual form), bcc Mo and O₂ molecules.", "Our list of phases has no other structure of this formula, so none was compared.", "Its gap is called direct or indirect in the zone of the magnetic cell, which is twice as large as the crystal's primitive cell and folds its bands.", "r²SCAN can choose the wrong magnetic order, or give one to a crystal that really has none."], "caution": "Some of these results are doubtful; see the notes after them.", "values": {"formation_energy_eV_per_atom": -2.006, "energy_above_hull_meV_per_atom": 82, "cohesive_energy_eV_per_atom": 5.36, "band_gap_eV": 0.53, "gap_is_direct": false, "least_direct_gap_eV": 0.65, "density_g_per_cm3": 5.32, "volume_Å3_per_atom": 12.07, "magnetic_order": "antiferromagnetic", "kind_of_order_is_decided_in_this_method": true, "net_moment_μB_per_formula_unit": 0.0, "dimensions_of_bonding": 3, "is_polar": true, "nearest_neighbours_Å": {"Mo–O": 1.77, "Ti–O": 1.83, "Ag–O": 2.14}, "neighbours": {"Ag": "6 O (4 at 2.14 to 2.19 and 2 at 2.63 Å) [AgO₆ octahedron, uneven bonds, angles 87 to 94°]", "Ti": "6 O (3 at 1.83 to 1.86 and 3 at 2.09 to 2.12 Å) [TiO₆ octahedron, uneven bonds, angles 78 to 105°]", "Mo": "6 O at 1.77 to 2.09 Å [MoO₆ octahedron, uneven bonds, angles 79 to 102°]", "O1": "1 Mo at 1.77 Å, 1 Ti at 2.09 Å (Mo–O–Ti 97°) and 1 Ag at 2.63 Å", "O2 and O3": "1 Mo at 1.84 to 1.86 Å, 1 Ti at 2.09 to 2.12 Å and 1 Ag at 2.19 Å", "O4 and O5": "1 Ti at 1.85 to 1.86 Å, 1 Mo at 2.06 to 2.09 Å and 1 Ag at 2.14 to 2.16 Å", "O6": "1 Ti at 1.83 Å, 1 Mo at 1.95 Å (Ti–O–Mo 100°) and 1 Ag at 2.63 Å"}, "shortest_distances_of_other_pairs_Å": {"Ti–Mo": 2.91, "Ag–Ti": 3.47, "Ag–Mo": 3.52}, "lowest_mixture_of_other_formulas": [{"formula": "Ag2Mo2O7", "space_group": "P2_1/c", "share_of_atoms": 0.611, "formation_energy_eV_per_atom": -1.599, "structure_is_from": "the Materials Project"}, {"formula": "TiO2", "space_group": "I4_1/amd", "share_of_atoms": 0.333, "formation_energy_eV_per_atom": -3.326, "structure_is_from": "the Materials Project"}, {"formula": "O2", "space_group": "C2/m", "share_of_atoms": 0.056, "formation_energy_eV_per_atom": -0.028, "structure_is_from": "the Materials Project"}], "energy_above_that_mixture_meV_per_atom": 82}, "structure": {"cell": {"a": 4.776, "b": 5.063, "c": 5.097, "alpha": 117.47, "beta": 93.74, "gamma": 93.27}, "sites": [["Ag", "1a", 0, 0, 0], ["Ti", "1a", 0.5609, 0.6694, 0.3376], ["Mo", "1a", 0.4619, 0.331, 0.6593], ["O", "1a", 0.2795, 0.5983, 0.6009], ["O", "1a", 0.283, 0.9848, 0.3486], ["O", "1a", 0.2957, 0.3365, 0.9819], ["O", "1a", 0.7276, 0.6511, 0.0103], ["O", "1a", 0.7292, 0.0171, 0.6588], ["O", "1a", 0.7302, 0.3943, 0.4165]], "relaxed_in": "r²SCAN", "before_relaxation": {"source": "a calculated one from the Alexandria database", "space_group": "P1", "cell": {"a": 4.909, "b": 5.13, "c": 5.167, "alpha": 117.05, "beta": 94.45, "gamma": 93.81}, "sites": [["Ag", "1a", 0, 0, 0], ["Ti", "1a", 0.5483, 0.6698, 0.3381], ["Mo", "1a", 0.4693, 0.3325, 0.6617], ["O", "1a", 0.2778, 0.5904, 0.5918], ["O", "1a", 0.2836, 0.983, 0.3465], ["O", "1a", 0.295, 0.3345, 0.9803], ["O", "1a", 0.7185, 0.6557, 0.0156], ["O", "1a", 0.7207, 0.0177, 0.6601], ["O", "1a", 0.7266, 0.4039, 0.4215]]}}, "repeats": [{"of": "relaxation and ground state", "report": ["VASP relaxed AgTiMoO₆ again in r²SCAN, from our DFT code's structure but with its own starting spins, with VASP's own PAW files and energies of the elements. Our DFT code's values are in brackets.", "It has space group P1, with a = 4.778 Å (4.776 Å), b = 5.061 Å (5.063 Å), c = 5.098 Å (5.097 Å), α = 117.44° (117.47°), β = 93.79° (93.74°), γ = 93.27° (93.27°), and no atom shifted by more than 0.003 Å within the cell.", "Formation energy: −2.020 eV per atom (−2.006).", "Volume: 12.07 Å³ per atom (12.07).", "Gap: 0.54 eV (0.53).", "Net moment: 0.00 μB per formula unit (0.00).", "Largest site moment: 0.41 μB (0.40).", "Magnetism: antiferromagnetic, with no net moment. Spins are parallel out to 4.78 Å, and opposed in all of the Ag–Ag pairs at 5.06 Å and in all at 5.10 Å. The spins form alternating (0 1 −1) layers, 4.3 Å apart. The moments within atomic spheres, whose radii are about 0.4 of each atom's shortest bond and so grow with it, are Ag ±0.41, O2 ±0.04, O3 ±0.05, O4 ±0.08, O5 ±0.09 μB.", "This is the lowest state found from 13 collinear starts. On the structure relaxed from parallel spins, rougher runs with fewer k-points give the states these energies in meV per Ag, by the share of Ag–Ag pairs that are opposed: this order (none at 4.77 Å, all at 5.07 Å and all at 5.10 Å), −45; all at 4.77 Å, none at 5.07 Å and none at 5.10 Å, −44; all at 4.77 Å, none at 5.07 Å and all at 5.10 Å, −26; none at 4.77 Å, all at 5.07 Å and none at 5.10 Å, −24; parallel, 0. With each relaxed and with the full k-points, this state lies 44 meV per Ag below parallel spins. The list leaves out further states, from −18.8 up. In the list, the state at 0 is a metal."], "run_times": {"this_calculation": ["The learned potential PET-OMat, finite-difference Hessian to precondition DFT's relaxation, 2 runs: 10 s (18 atoms) and 14 s (9 atoms) on 4 vCPUs (AMD EPYC)."]}}], "notes_on_the_results": {"notes": ["Through its 6 O, Ag shares corners with 6 Ti and 6 Mo. Through its 6 O, Ti shares edges with 3 Mo, and corners with 6 Ag. Through its 6 O, Mo shares edges with 3 Ti, and corners with 6 Ag.", "The TiO₂ in the mixture lies 14 meV per atom below its usual form, which is in space group P4_2/mnm (COD 9001681).", "Without a U, the gap in r²SCAN of a compound with moments on an open d shell can be several times too narrow."]}, "run_times": {"relaxation_and_ground_state": ["The learned potential PET-MAD, first guess at the structure, which DFT may not use (9 atoms): 11 s on 4 vCPUs (AMD EPYC).", "Our DFT code, r²SCAN single point, 2 runs (9 atoms): 16 s (100 k-points, spin-polarised) and 19 s (294 k-points, light settings) on 4 vCPUs (AMD EPYC).", "Our DFT code, r²SCAN single point, 18 runs (spin-polarised): from 10 s (9 atoms, 294 k-points, light settings) to 63 s (18 atoms, 480 k-points) on 16 vCPUs (AMD EPYC), summing to 6.0 min.", "Our DFT code, r²SCAN relaxation, 2 runs (spin-polarised): 39 s (9 atoms, 392 k-points, 7 steps) and 2.0 min (18 atoms, 480 k-points, 8 steps) on 16 vCPUs (AMD EPYC).", "Our DFT code, r²SCAN single point with band energies, 3 runs (18 atoms, 480 k-points, spin-polarised): from 64 s (bands at 15 k-points) to 97 s (bands at 287 k-points) on 16 vCPUs (AMD EPYC), summing to 3.8 min.", "Together these used 3.4 vCPU-hours."]}}